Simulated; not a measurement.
{"formula": "Li5GaS4", "space_group": "P2_1/m", "property": "lattice thermal conductivity", "of": {"temperature_K": 600}, "method": {"name": "the phonons' Boltzmann equation with three-phonon, four-phonon and isotope scattering, and wave-like tunnelling between branches, on forces from r²SCAN", "program": "The DFT code, phono3py 4.13 and FourPhonon 1.3, with our own scripts for the force constants", "known_error": "In our tests near 300 K, some in PBEsol, crystals that were too anharmonic for this method or had imaginary modes came out at 0.3 to 4 times the measured value."}, "notes": ["The crystal is taken as perfectly ordered, and any mixing of its elements on one kind of site, as in a solid solution, would usually lower the conductivity, and greatly if their masses differ widely.", "An element's sites are numbered in the order in which the structure lists them.", "Wavevectors q are in the reciprocal axes of the conventional cell.", "The remaining notes are on the crystal's structure and ground state.", "The gap in r²SCAN is typically 20 to 30% too narrow, by our tests."], "caution": "Some of these results are doubtful; see the notes after them.", "values": {"conductivity_W_per_m_K": null}, "structure": {"cell": {"a": 6.246, "b": 7.815, "c": 6.871, "beta": 90.67}, "sites": [["Li", "2a", 0, 0, 0], ["Li", "2e", 0.0085, 0.25, 0.4606], ["Li", "2e", 0.3448, 0.25, 0.8335], ["Li", "4f", 0.3549, 0.5134, 0.3337], ["Ga", "2e", 0.6287, 0.25, 0.1718], ["S", "2e", 0.2613, 0.25, 0.1733], ["S", "2e", 0.7527, 0.25, 0.8632], ["S", "4f", 0.2432, 0.5137, 0.669]], "relaxed_in": "r²SCAN", "starting_structure": "a calculated one from the Open Quantum Materials Database"}, "ground_state": {"method": "r²SCAN", "program": "dft", "energy_above_hull_meV_per_atom": 15, "magnetic_order": "none"}, "notes_on_the_results": {"notes": ["The conductivity isn't settled, since in displacements as large as thermal motion's at 600 K the cubic forces are 33.0% of the harmonic ones, and we trust force constants of the lattice at rest only up to 30%. The fitted force constants give no imaginary phonon.", "Its phonons' widths are on average 26.9% of their frequencies, counting none as over 100%, where we trust this perturbation theory only up to 8%. Without four-phonon scattering, whose calculated rates are unsure once they are so high, the mean width would be 9.5%. The solution itself came to 0.80 W/(m K), as a mean over directions. That and the figures below may be far off, and count as no values. In our tests, crystals that were too anharmonic mostly came out at 0.4 to 0.9 times their measured conductivities, but CuI at 4 times. The force constants were fitted to the forces in 70 randomly displaced supercells, with Born charges found by perturbation theory with r²SCAN.", "By direction, the solution came to 0.80 W/(m K) along a, 0.80 along b and 0.81 along c.", "The heat capacity is 2.38 MJ/(m³ K). In displacements as large as classical thermal motion's, the cubic forces are 33% of the harmonic ones. The strongest bonds set that figure, which says little of a loosely held atom. Over all the modes, most of which carry little heat, the phonons' widths are on average 26.9% of their frequencies, and would be 9.5% without four-phonon scattering. Four-phonon collisions make 33% of the scattering of those that carry the heat.", "Half of the heat is carried by phonons below 47 cm⁻¹, and nine tenths below 189, in a spectrum that reaches 473. Half is carried by free paths of over 4.6 nm, in modes that hold 0.37% of the heat capacity. Half is carried by phonons that are faster than 3.3 km/s, and half by those that live longer than 1.3 ps. These medians follow whichever modes still carry the heat, so more scattering can raise them.", "By frequency, in steps of 50 cm⁻¹ from zero, the shares of the heat are 56, 29, 3, 2, 1, 1 and 2%, with 5% above 350. By branch, counted from the lowest at each wavevector, the first 6 carry 19, 38, 23, 3, 2 and 1%, and the other 54 together 15%.", "These are the 8 modes with the largest shares of the heat on this mesh of 343 wavevectors, each with its number of equivalent wavevectors, its frequency, speed and lifetime, and their joint share: branch 2 at q = (1/7, 1/7, 0), ×4, 34 cm⁻¹, 3.4 km/s, 5.6 ps, 4.8%; branch 3 at q = (0, 0, 1/7), ×2, 38 cm⁻¹, 5.4 km/s, 3.8 ps, 4.6%; branch 2 at q = (0, 1/7, 0), ×2, 21 cm⁻¹, 3.5 km/s, 10 ps, 4.3%; branch 2 at q = (0, 1/7, 1/7), ×4, 32 cm⁻¹, 3.8 km/s, 3.4 ps, 3.3%; branch 3 at q = (1/7, 0, 0), ×2, 40 cm⁻¹, 5.0 km/s, 2.8 ps, 3.3%; branch 3 at q = (0, 1/7, 1/7), ×4, 48 cm⁻¹, 4.8 km/s, 1.7 ps, 2.7%; branch 2 at q = (1/7, 1/7, 1/7), ×4, 41 cm⁻¹, 3.3 km/s, 3.8 ps, 2.6%; branch 1 at q = (0, 0, 1/7), ×2, 16 cm⁻¹, 3.4 km/s, 5.0 ps, 2.4%. The modes nearest Γ also stand for the longer waves that the mesh misses, so their shares, and those of the lowest frequencies, depend on the mesh. The four-phonon rates are sampled at random, so the lifetime and share of a mode that is scattered mostly that way can be far off.", "It would be 27% higher without four-phonon scattering, the same with one isotope of each element, and the same by relaxation times. Tunnelling between modes gives 60% of it, or 0.48 W/(m K), which is left out of the shares of the heat above. Our own correction for the longest sound waves, which phono3py's mesh samples poorly, gives 7% of the conductivity. In grains of 100 nm, whose walls scatter every phonon, it is 0.78 W/(m K), or 98% as much. That includes 0.48 W/(m K) of tunnelling, which was calculated again with the walls' scattering added to the modes' widths. Of the heat in those grains, tunnelling aside, half is carried below 48 cm⁻¹ and nine tenths below 209, and the lowest three branches carry 78%. Tunnelling isn't calculated again for the mean values without four-phonon scattering and with one isotope of each element, but is held at 0.48 W/(m K).", "By the fitted force constants, the lowest optical mode at Γ is 81 cm⁻¹, moving the atoms mostly along b, with 52% of its kinetic energy on S (39% on S3 and 10% on S1), 36% on Ga and 12% on Li; and the lowest mode of the waves that double the cell, at q = (0, 0, 1/2), is 42 cm⁻¹, moving the atoms mostly along b, with 55% of its kinetic energy on S (31% on S3 and 12% on S2), 28% on Ga and 17% on Li. A mode can be low because its atoms are heavy, so these shares needn't show which atom is held most loosely.", "At 600 K its phonons are strongly damped. Heat then also shifts their frequencies, which is left out, and can change the value by a third or more.", "A separate calculation of its harmonic spectrum, by frozen waves, found no imaginary mode at its own wavevectors."]}, "run_times": {"this_property": ["Drawing of randomly displaced supercells: 2 s on 4 vCPUs (AMD EPYC).", "r²SCAN single point, 74 runs: from 7 s (60 atoms, 2×2×2 k-mesh) to 21 s (100 atoms, 12 k-points) on 16 vCPUs (AMD EPYC), summing to 14 min.", "r²SCAN DFPT permittivity and Born charges with their ground state (20 atoms, 36 k-points, further k-points of its own for the field's response): 56 s on 16 vCPUs (Intel Xeon).", "phono3py and FourPhonon, phonon Boltzmann transport with three-phonon scattering and randomly sampled four-phonon processes, after a fit of force constants to given forces (20 atoms, 343 three-phonon q-points): 7.7 min on 16 vCPUs (AMD EPYC).", "Together these used 6.0 vCPU-hours."]}}